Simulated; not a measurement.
{"formula": "NiSe3O9", "space_group": "Cc", "property": "electric field gradients and quadrupole couplings", "method": {"name": "r²SCAN+U (U = 2.4 eV on Ni)", "program": "our DFT code", "known_error": "In our tests on 74 crystals, none a known magnet or with a U, 83 quadrupole couplings lay typically 10% from the measured ones, but small ones can be far off, and in four salts with nearly degenerate d orbitals Fe's Mössbauer splittings were mostly 1.6 to 3 times too large."}, "notes": ["The gradients are for atoms at rest. Vzz is the tensor's principal value of largest size. A coupling is the size of eQVzz/h, for the isotope's tabulated quadrupole moment Q (Stone, IAEA, INDC(NDS)-0833, 2021). A site's number counts its element's sites in the structure's order.", "The gradient at Ni is less sure than the known error says. In our repeats of gradients over 0.3 × 10²¹ V/m² that passed our other checks, our DFT code's and VASP's sizes differed by over a quarter at 17 of 48 sites of Ni and 12 of 44 of Ir, against 4% of all others.", "The gradients are those of the magnetic state, whose order, uneven filling of the orbitals or slight distortion can give a site a gradient or an asymmetry that the structure's symmetry forbids. Where it makes a site's atoms differ, the largest is given. An NQR line leaves out the hyperfine field of that order, which would split it.", "The remaining notes are on the crystal's structure and ground state.", "In our tests on oxides of divalent Mn or Ni, the gap in r²SCAN with a U was mostly too narrow, by up to 1.8 eV.", "r²SCAN+U can choose the wrong magnetic order, or give one to a crystal that really has none."], "caution": "Some of these results are doubtful; see the notes after them.", "values": {"sites": {"Ni": {"Vzz_1e21_V_per_m2": 2.93, "asymmetry": 0.12, "isotope": "61Ni", "quadrupole_coupling_size_MHz": 11.5, "highest_NQR_line_MHz": 5.75}, "Se1": {"Vzz_1e21_V_per_m2": 16.9, "asymmetry": 0.35}, "Se2": {"Vzz_1e21_V_per_m2": 11.6, "asymmetry": 0.41}, "Se3": {"Vzz_1e21_V_per_m2": -35.5, "asymmetry": 0.86}, "O1": {"Vzz_1e21_V_per_m2": 17.6, "asymmetry": 0.09, "Vzz_axis": "towards a neighbouring Se", "isotope": "17O", "quadrupole_coupling_size_MHz": 10.9, "highest_NQR_line_MHz": 3.27}, "O2": {"Vzz_1e21_V_per_m2": 18.4, "asymmetry": 0.38, "Vzz_axis": "towards a neighbouring Se", "isotope": "17O", "quadrupole_coupling_size_MHz": 11.4, "highest_NQR_line_MHz": 3.34}, "O3": {"Vzz_1e21_V_per_m2": 17.8, "asymmetry": 0.75, "Vzz_axis": "at 23° to its shortest bond (to Se)", "isotope": "17O", "quadrupole_coupling_size_MHz": 11.0, "highest_NQR_line_MHz": 3.04}, "O4": {"Vzz_1e21_V_per_m2": 18.7, "asymmetry": 0.25, "Vzz_axis": "towards a neighbouring Se", "isotope": "17O", "quadrupole_coupling_size_MHz": 11.6, "highest_NQR_line_MHz": 3.42}, "O5": {"Vzz_1e21_V_per_m2": 18.6, "asymmetry": 0.17, "Vzz_axis": "towards a neighbouring Se", "isotope": "17O", "quadrupole_coupling_size_MHz": 11.5, "highest_NQR_line_MHz": 3.43}, "O6": {"Vzz_1e21_V_per_m2": 19.2, "asymmetry": 0.21, "Vzz_axis": "towards a neighbouring Se", "isotope": "17O", "quadrupole_coupling_size_MHz": 11.9, "highest_NQR_line_MHz": 3.53}, "O7": {"Vzz_1e21_V_per_m2": 18.9, "asymmetry": 0.19, "Vzz_axis": "towards a neighbouring Se", "isotope": "17O", "quadrupole_coupling_size_MHz": 11.7, "highest_NQR_line_MHz": 3.49}, "O8": {"Vzz_1e21_V_per_m2": 12.4, "asymmetry": 0.76, "Vzz_axis": "at 12° to its shortest bond (to Se)", "isotope": "17O", "quadrupole_coupling_size_MHz": 7.7, "highest_NQR_line_MHz": 2.12}, "O9": {"Vzz_1e21_V_per_m2": 12.1, "asymmetry": 0.54, "Vzz_axis": "towards a neighbouring Se", "isotope": "17O", "quadrupole_coupling_size_MHz": 7.46, "highest_NQR_line_MHz": 2.13}}}, "structure": {"cell": {"a": 13.826, "b": 6.294, "c": 9.906, "beta": 120.07}, "sites": [["Ni", "4a", 0, 0.2352, 0], ["Se", "4a", 0.1048, 0.1112, 0.77], ["Se", "4a", 0.2433, 0.4972, 0.739], ["Se", "4a", 0.3961, 0.0584, 0.7139], ["O", "4a", 0.0001, 0.1622, 0.7991], ["O", "4a", 0.06, 0.0614, 0.5872], ["O", "4a", 0.1545, 0.3847, 0.7975], ["O", "4a", 0.1686, 0.3254, 0.1095], ["O", "4a", 0.2071, 0.0263, 0.3956], ["O", "4a", 0.2764, 0.3045, 0.656], ["O", "4a", 0.3433, 0.4073, 0.3995], ["O", "4a", 0.4487, 0.0337, 0.9029], ["O", "4a", 0.4868, 0.1997, 0.6913]], "relaxed_in": "r²SCAN+U (U = 2.4 eV on Ni)", "starting_structure": "a calculated one from the Alexandria database"}, "ground_state": {"method": "r²SCAN+U", "program": "our DFT code", "energy_above_hull_meV_per_atom": 59, "magnetic_order": "antiferromagnetic"}, "notes_on_the_results": {"notes": ["By Löwdin's projections, O4's p orbital along the axis of Vzz holds 1.36 electrons, and the two across it 1.80 each on average; O6's p orbital along the axis of Vzz holds 1.32 electrons, and the two across it 1.79 each on average; O7's p orbital along the axis of Vzz holds 1.36 electrons, and the two across it 1.80 each on average. These counts move charge from anions to cations, so they compare only between sites with like neighbours, and to about 0.03 electron. They can explain a change of tens of percent in a gradient, but no smaller one.", "Where the asymmetry is near 1, Vzz's sign and axis say little."]}, "run_times": {"this_property": ["Our DFT code, r²SCAN+U single point with electric field gradients (26 atoms, 144 k-points, spin-polarised): 3.8 min on 16 vCPUs (Intel Xeon).", "Our DFT code, r²SCAN+U single point (26 atoms, 144 k-points, spin-polarised): 4.2 min on 16 vCPUs (Intel Xeon).", "Together these used 2.1 vCPU-hours."]}}